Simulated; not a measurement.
{"formula": "Pb15TiO17", "space_group": "Pmm2", "property": "surface energy and band edges", "of": {"face": "(0 1 1)", "terminations": ["O, with Ti at 1.71 Å, Pb (out of PbO) at 1.89 Å, O (out of PbO) at 2.08 Å, O at 2.30 Å, Pb at 2.49 Å, O at 2.62 Å and PbO at 3.12 Å beneath it as cut", "Pb, with Pb (out of PbO) at 0.61 Å, O (out of PbO) at 0.76 Å, PbO at 1.24 Å, O at 1.38 Å, PbO at 1.85 Å, PbO at 2.00 Å, PbO at 2.46 Å, PbO at 2.62 Å and PbO at 3.07 Å beneath it as cut"]}, "method": {"name": "r²SCAN+rVV10 on a slab", "program": "dft"}, "notes": ["The cut isn't flat, but goes round some atoms.", "The slab's two sides differ, so its energy and stress are their means, and any pair of numbers is in the order of the terminations.", "The slab is bare and stoichiometric. A learned potential (PET-OMat) chose its cut.", "The values leave out spin–orbit coupling.", "The remaining notes are on the crystal's structure and ground state.", "The gap in r²SCAN+rVV10 is typically 20 to 30% too narrow, by our tests."], "caution": "Some of these results are doubtful; see the notes after them.", "structure": {"cell": {"a": 3.824, "b": 32.884, "c": 4.895}, "sites": [["Pb", "1a", 0, 0, 0], ["Pb", "2g", 0, 0.1264, 0], ["Pb", "2g", 0, 0.2527, 1], ["Pb", "2g", 0, 0.3792, 0.9961], ["Pb", "2h", 0.5, 0.0632, 0.5201], ["Pb", "2h", 0.5, 0.1896, 0.5202], ["Pb", "2h", 0.5, 0.3159, 0.52], ["Pb", "2h", 0.5, 0.4425, 0.4988], ["Ti", "1b", 0, 0.5, 0.9132], ["O", "1b", 0, 0.5, 0.2666], ["O", "1c", 0.5, 0, 0.7419], ["O", "1d", 0.5, 0.5, 0.7923], ["O", "2g", 0, 0.0632, 0.7782], ["O", "2g", 0, 0.1895, 0.7782], ["O", "2g", 0, 0.3159, 0.7779], ["O", "2g", 0, 0.444, 0.7815], ["O", "2h", 0.5, 0.1264, 0.742], ["O", "2h", 0.5, 0.2528, 0.742], ["O", "2h", 0.5, 0.379, 0.74]], "relaxed_in": "r²SCAN+rVV10", "starting_structure": "a calculated one from the Materials Project", "slab": {"atoms": 165, "thickness_A": 24.2, "surface_cell": {"a": 3.82, "b": 33.25, "gamma": 90.0}}}, "values": {"mean_surface_energy_J_per_m2": null, "ionisation_energy_eV": null, "electron_affinity_eV": null}, "ground_state": {"method": "r²SCAN+rVV10", "program": "dft", "energy_above_hull_meV_per_atom": 5, "magnetic_order": "none"}, "notes_on_the_results": {"notes": ["As cut, the slab has an electric field inside, from a polar cut or from charge that passes between its sides, and it wasn't relaxed. Another termination of this face needn't have one. Such a field tilts a slab's levels, and makes its energy depend on its thickness. So its figures are unreliable, and none is given as a value.", "The cut breaks 1.6 Pb–O (2.38 to 2.40 Å) bonds per nm², besides 3.1 Pb–O (2.92 Å) contacts, for the two new faces together."], "on_the_method": {"known_error": "None applies, since it gives no value."}}, "run_times": {"this_property": ["The learned potential PET-OMat, first guess at the structure, which DFT may not use (33 atoms): 13 s on 4 vCPUs (Intel Xeon).", "The learned potential PET-OMat, screening and relaxations of candidate slabs, 3 runs: from 2.3 min (at most 128 atoms, 1 face) to 5.5 min (at most 200 atoms, 5 faces) on 16 vCPUs (AMD EPYC), summing to 13 min.", "r²SCAN+rVV10 single point, 7 runs: from 15 s (33 atoms, 30 k-points) to 9.5 min (165 atoms, 30 k-points, cell with vacuum) on 16 vCPUs (AMD EPYC), summing to 25 min.", "r²SCAN+rVV10 single point, 2 runs (165 atoms, 30 k-points, cell with vacuum): 10 to 11 min each on 32 vCPUs (AMD EPYC).", "r²SCAN+rVV10 single point (33 atoms, 30 k-points): 69 s on 4 vCPUs (Intel Xeon 6975P-C).", "r²SCAN+rVV10 single point with band energies (33 atoms, 30 k-points, bands at 1 k-point): 16 s on 16 vCPUs (AMD EPYC).", "HSE06 single point with band energies (33 atoms, 30 k-points, bands at 3 k-points): 49 s on 32 vCPUs (AMD EPYC).", "Together these used 22 vCPU-hours.", "These runs were for 3 cuts of its faces together."]}}